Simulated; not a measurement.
{"formula": "Mg2Ag3Sn2", "space_group": "Immm", "property": "optical response and colour of a metal", "method": {"name": "r²SCAN", "program": "dft", "known_error": "In our tests on 21 metals, its reflectance near 633 nm missed the measured one by 4 percentage points in the median, but by 19 to 28 in copper, TiN and AuAl₂, and in an earlier test by 38 in VN."}, "notes": ["The spectrum is that of independent particles, without local fields or spin–orbit coupling. The free electrons' damping isn't calculated, but taken as 0.1 eV. The transitions between bands are smeared by 0.1 eV, and their lifetimes, which would smooth peaks and dips, are left out.", "A reflectance is a flat surface's at normal incidence, and the colour is that of its mirror reflection in daylight. They and ε are means over polarisations. The film is free-standing and has that mean ε, and the sunlight is AM1.5G. The sphere is far smaller than the wavelength, and a value for a range is a mean over photon energy. The dip is the lowest clear local minimum from 390 to 750 nm, and its place is only rough.", "r²SCAN puts the filled d bands of Ag too high, so any transitions from them begin too low, in a true metal by some tenths of an eV.", "The lowest plasmon is taken as the first energy at which ε₁ rises through zero with an ε₂ under 2, or under 5 if that zero is sharp. The strongest peak of energy loss can lie far higher. Over 8 eV ε₁ often grazes zero, so the plasmon can be many eV wide, and another zero could have counted. Its energy hasn't been tested against measurement.", "The remaining notes are on the crystal's structure and ground state.", "r²SCAN puts grey tin, the reference for Sn, about 0.1 eV per atom too far below white tin, the metal (against the real difference in Mehl et al., arXiv:2010.07168). So a metal's formation energy can be about 0.1 eV too high for each Sn atom, as our fit to measured intermetallics also finds, with a wide scatter. That changes its energy above the hull only where elemental Sn is a competing phase."], "values": {"unscreened_plasma_energy_of_free_electrons_eV": 6.6, "least_unscreened_plasma_energy_over_polarisations_eV": 6.38, "polarisation_of_plasmon_and_onset": "none, as they are those of the mean ε", "lowest_plasmon_eV": 11.02, "interband_onset_eV": null, "reflectance_percent": {"450 nm": 64, "550 nm": 56, "633 nm": 60, "650 nm": 63}, "permittivity_at_633_nm": {"ε1": -7.7, "ε2": 14}, "dip_in_reflectance": {"wavelength_nm": 570, "reflectance_percent": 55}, "interband_ε2": {"0.5 eV": 66, "0.75 eV": 42, "1 eV": 30, "1.25 eV": 28, "1.5 eV": 18, "2 eV": 13, "3 eV": 13, "5 eV": 2.7}, "plasmonic_quality_−ε1/ε2_at_633_nm": 0.56, "colour_CIELAB": {"L*": 81, "a*": 2, "b*": -6, "C*": 6}, "sunlight_absorbed_by_an_opaque_piece_percent": 28, "daylight_through_a_10_nm_film_percent": 25, "width_of_hyperbolic_range_eV": 0.0, "absorption_of_a_small_sphere_in_water_um2_per_um3": {"400 to 700 nm": 15, "700 to 1350 nm": 3.8}, "mean_interband_ε2_from_800_to_2500_nm": 34}, "structure": {"cell": {"a": 4.469, "b": 4.439, "c": 14.996}, "sites": [["Mg", "4i", 0, 0, 0.1166], ["Ag", "2b", 0, 0.5, 0.5], ["Ag", "4j", 0.5, 0, 0.2587], ["Sn", "4i", 0, 0, 0.3793]], "relaxed_in": "r²SCAN", "starting_structure": "a calculated one from the Alexandria database"}, "ground_state": {"method": "r²SCAN", "program": "dft", "energy_above_hull_meV_per_atom": 85, "magnetic_order": "none"}, "notes_on_the_results": {"notes": ["The free electrons' plasma energy is 6.60 eV (6.4 along a, 6.6 along b and 6.8 along c). With the transitions between bands, the lowest plasmon lies at 11.02 eV, where the mean ε₁ rises through zero and ε₂, with the free electrons' part, is 1.0.", "Up to 8 eV, the mean ε₂ of the transitions between bands has a local peak of 18 at 2.3 eV. It is already over 1 at 0.3 eV, the lowest energy that is looked at, so no onset is given. A clear window, in which it stays under 1 just above the plasmon, is looked for only where the plasmon lies under 5 eV.", "At 633 nm, by axis, ε is −4.9 + 8.8i along a, −4.8 + 14i along b and −13 + 18i along c. Depending on the polarisation, it reflects 55% along a, 56% along b and 69% along c, a contrast of 14 points.", "Between 0.5 and 5 eV, a small sphere of it in water absorbs with its most prominent peak at 2.02 eV, where its cross-section for each volume is 16 μm² per μm³ and ε is −3.6 + 9.0i for the polarisation that absorbs most. By 5 eV that cross-section has risen further, to 201. The sphere's plasmon needs ε₁ near −3.5 and a small ε₂.", "From 2.19 eV to 2.54 eV, ε₁ is negative for one polarisation and positive for another. But to count as hyperbolic it has to be larger in size than ε₂ in both, and no such range is 0.05 eV wide. Within that stretch it comes nearest at 2.36 eV, where ε is 1.8 + 13i along a, −6.7 + 22i along b and −17 + 20i along c."]}, "run_times": {"this_property": ["r²SCAN single point with independent-particle optics (7 atoms, 392 k-points, 196-point k-mesh for the optics, 97 bands, k·p interpolation between the k-points): 65 s on 4 vCPUs (AMD EPYC)."]}}